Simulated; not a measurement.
{"formula": "Ca2Nb2O7", "space_group": "Fd-3m", "property": "surface energy and band edges", "of": {"face": "(1 0 0)", "terminations": ["3 O (out of 5 O), with O at 0.60 Å beneath it as cut", "2 O (out of 5 O), with O at 0.60 Å beneath it as cut"]}, "method": {"name": "r²SCAN on a slab", "program": "dft"}, "notes": ["The cut shares one plane's atoms unevenly between the two sides, and a face that ends in a whole plane can have very different values.", "The cut breaks 18.4 Ca–O (2.26 to 2.65 Å) and 7.3 Nb–O (1.97 Å) bonds per nm², for the two new faces together.", "The slab's two sides differ, so its energy and stress are their means, and any pair of numbers is in the order of the terminations.", "The slab is bare and stoichiometric. A learned potential (PET-OMat) chose its cut.", "The remaining notes are on the crystal's structure and ground state.", "A real form can lie above another if it is made at high pressure or temperature. DFT can also misrank two forms, as r²SCAN puts rutile above anatase, and hcp Co above bcc.", "The gap in r²SCAN is typically 20 to 30% too narrow, by our tests."], "caution": "Some of these results are doubtful; see the notes after them.", "structure": {"origin_choice": 2, "cell": {"a": 10.435}, "sites": [["Ca", "16c", 0, 0, 0], ["Nb", "16d", 0.5, 0.5, 0.5], ["O", "8a", 0.125, 0.125, 0.125], ["O", "48f", 0.4325, 0.125, 0.125]], "relaxed_in": "r²SCAN", "starting_structure": "a calculated one from the Materials Project", "slab": {"atoms": 66, "thickness_A": 15.7, "surface_cell": {"a": 7.38, "b": 7.38, "gamma": 90.0}}}, "values": {"mean_surface_energy_J_per_m2": null, "ionisation_energy_eV": null, "electron_affinity_eV": null}, "ground_state": {"method": "r²SCAN", "program": "dft", "energy_above_hull_meV_per_atom": 40, "magnetic_order": "none"}, "notes_on_the_results": {"notes": ["As cut, the slab has an electric field inside, from a polar cut or from charge that passes between its sides, and it wasn't relaxed. Another termination of this face needn't have one. Such a field tilts a slab's levels, and makes its energy depend on its thickness. So its figures are unreliable, and none is given as a value.", "The remaining notes are on the crystal's structure and ground state.", "The crystal lies 40 meV per atom above another structure of this formula, in space group Pna2_1."], "on_the_method": {"known_error": "None applies, since it gives no value."}}, "run_times": {"this_property": ["The learned potential PET-OMat, first guess at the structure, which DFT may not use (22 atoms): 10 s on 4 vCPUs (Intel Xeon).", "The learned potential PET-OMat, screening and relaxations of candidate slabs, 6 runs (at most 128 atoms): from 1.9 min (1 face) to 7.7 min (7 faces) on 16 vCPUs, summing to 23 min.", "r²SCAN single point, 21 runs: from 22 s (22 atoms, 99 k-points) to 22 min (176 atoms, 32 k-points, cell with vacuum) on 16 vCPUs, summing to 1.9 h.", "r²SCAN single point, 5 runs: from 16 s (22 atoms, 45 k-points) to 30 s (22 atoms, 44 k-points) on 4 vCPUs, summing to 2.0 min.", "r²SCAN single point with band energies (22 atoms, 3×3×3 k-mesh, bands at 1 k-point): 7 s on 4 vCPUs (AMD EPYC).", "HSE06 single point (22 atoms, 3×3×3 k-mesh): 15 s on 16 vCPUs (AMD EPYC).", "Together these used 37 vCPU-hours.", "These runs were for 7 cuts of its faces together."]}}